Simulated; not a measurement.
{"formula": "Mg3Cr2Al18", "space_group": "Fd-3m", "property": "magnetic ground state among collinear orders", "method": {"name": "r²SCAN", "program": "dft", "known_error": "On metals of V to Ni other than oxides and halides in our tests, it told rightly whether a magnet has a net moment or is an antiferromagnet in 82 of 96, made strong magnets' net moments 14% too large on average, and gave moments to 13 of 22 that have no magnetic order. Its competing phases and elements may have used one too. Put on one zero, their energies agreed within 0.13 meV per atom in nine of ten, but about one magnetic run in fifty ended in another state."}, "notes": ["The moments are spins alone, and a site's is that within a sphere whose radius is about 0.4 of its atom's shortest bond.", "A label such as Mg1 counts that element's sites, in the structure's order.", "The polarisation is averaged over about 0.1 eV.", "Moments that are too large can reverse the polarisation's sign, as they do in iron.", "In our tests r²SCAN made most magnetic metals' net moments too large, a few by over half. A weak moment can be several times too large, and even a large one may not be real."], "caution": "Some of these results are doubtful; see the notes after them.", "values": {"magnetic_order": "ferromagnetic", "kind_of_order_is_decided_in_this_method": true, "net_moment_μB_per_formula_unit": 2.88, "magnetisation_T": 0.09, "site_moments_μB": {"Mg1": 0.07, "Mg2": -0.03, "Cr": 1.56}, "spin_polarisation_at_fermi_level_percent": 1, "list_of_orders": [{"order": "parallel spins", "energy_meV_per_magnetic_atom": 0}, {"order": "spins opposed in 1/4 of the Cr–Cr pairs at 5.09 Å", "energy_meV_per_magnetic_atom": 44}, {"order": "spins opposed in 1/3 of the Cr–Cr pairs at 5.09 Å", "energy_meV_per_magnetic_atom": 49}, {"order": "spins opposed in 2/3 of the Cr–Cr pairs at 5.09 Å", "energy_meV_per_magnetic_atom": 60}]}, "structure": {"origin_choice": 2, "cell": {"a": 14.408}, "sites": [["Mg", "8a", 0.125, 0.125, 0.125], ["Mg", "16c", 0, 0, 0], ["Cr", "16d", 0.5, 0.5, 0.5], ["Al", "48f", 0.4879, 0.125, 0.125], ["Al", "96g", 0.058, 0.058, 0.3263]], "relaxed_in": "r²SCAN", "starting_structure": "a calculated one from the Materials Project"}, "ground_state": {"method": "r²SCAN", "program": "dft", "energy_above_hull_meV_per_atom": 0}, "notes_on_the_results": {"notes": ["By their coarse meshes of k-points, the list's energies can be several meV off.", "This is the lowest state found from eight collinear starts. The list's distances and energies, per Cr, are from rougher runs with fewer k-points, on the structure relaxed from parallel spins. With the two compared states relaxed and with the full k-points, the best other state lies 25 meV per Cr higher. The list leaves out the state without moments, which lies at +105."]}}